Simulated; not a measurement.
{"formula": "InSbS", "space_group": "Cm", "property": "Seebeck coefficient against doping and temperature", "of": {"carriers": "holes"}, "method": {"name": "Boltzmann equation at a constant relaxation time, on HSE06's bands with spin–orbit coupling, as our own script fitted them to its levels and r²SCAN's", "program": "The DFT code and BoltzTraP2 26.3.1", "known_error": "In our tests on 16 doped crystals with gaps under 1 eV in r²SCAN, it missed 66 measured coefficients by 20 μV/K in the median, and nine in ten by under 70."}, "notes": ["BoltzTraP2 interpolated the bands from 536 k-points that symmetry leaves distinct, and misses further points near the edges by about 1 meV.", "Each mass is that of one parabolic band with as many holes and the same conductivity or Seebeck coefficient.", "The values without an axis are for grains of all orientations side by side. In so low a symmetry the axes are the conductivity's principal ones, which are found anew at each doping and temperature.", "While one sign of carrier conducts, the coefficient depends on how the relaxation time changes with energy, and not on its length. The second set of values has scattering in proportion to the density of states, which in doped crystals missed measurements by more, nearly always falling short, and sometimes had the wrong sign.", "The highest power factor is sought among the dopings of 10¹⁷ to 10²¹ per cm³ that give the coefficient the carriers' own sign, and leave the Fermi level within 0.5 eV of the gap.", "Doping only moves the Fermi level in the static crystal's bands, which is crude at 10²¹ per cm³. Phonon drag and polarons are left out, and whether the crystal can be so doped or so heated isn't calculated.", "The remaining notes are on the crystal's structure and ground state.", "Without spin–orbit coupling, a narrow gap in r²SCAN+rVV10 of a compound of Sb, Te, Hg or Tl can be too wide as well as too narrow."], "caution": "Some of these results are doubtful; see the notes after them.", "structure": {"cell": {"a": 12.817, "b": 4.022, "c": 7.246, "beta": 116.95}, "sites": [["In", "2a", 0, 0, 0], ["In", "2a", 0.2284, 0, 0.6379], ["Sb", "2a", 0.2304, 0, 0.0294], ["Sb", "2a", 0.8893, 0, 0.2636], ["S", "2a", 0.4455, 0, 0.7499], ["S", "2a", 0.6428, 0, 0.4222]], "relaxed_in": "r²SCAN+rVV10", "starting_structure": "a calculated one from the Alexandria database"}, "values": {"net_doping_per_cm3": [1e+18, 1e+19, 1e+20, 1e+21], "seebeck_coefficient_microvolt_per_K": {"300 K": [506, 309, 122, 27], "600 K": [579, 381, 188, 58], "900 K": [624, 429, 235, 88]}, "seebeck_coefficient_with_scattering_by_density_of_states_microvolt_per_K": {"300 K": [477, 281, 102, -5], "600 K": [548, 350, 157, 2], "900 K": [575, 387, 191, 20]}, "seebeck_coefficient_by_axis_microvolt_per_K": {"best conducting": {"300 K": [502, 304, 117, 15], "600 K": [570, 372, 178, 33], "900 K": [610, 413, 218, 55]}, "second": {"300 K": [512, 314, 126, 34], "600 K": [587, 389, 196, 73], "900 K": [636, 443, 249, 108]}, "third": {"300 K": [524, 328, 145, 48], "600 K": [613, 415, 222, 98], "900 K": [667, 477, 283, 131]}}, "conductivity_over_relaxation_time_1e18_per_ohm_m_s": {"300 K": [0.056, 0.56, 5.4, 38], "600 K": [0.052, 0.52, 5.1, 37], "900 K": [0.048, 0.48, 4.7, 36]}, "conductivity_over_relaxation_time_by_axis_1e18_per_ohm_m_s": {"best conducting": {"300 K": [0.11, 1.1, 10, 57], "600 K": [0.098, 0.98, 9.3, 54], "900 K": [0.086, 0.85, 8.1, 49]}, "second": {"300 K": [0.044, 0.44, 4.4, 38], "600 K": [0.044, 0.44, 4.3, 38], "900 K": [0.042, 0.42, 4.1, 37]}, "third": {"300 K": [0.013, 0.13, 1.4, 19], "600 K": [0.015, 0.15, 1.6, 20], "900 K": [0.017, 0.17, 1.7, 21]}}, "undoped_seebeck_coefficient_microvolt_per_K": {"600 K": -372, "900 K": -256}, "undoped_seebeck_coefficient_with_scattering_by_density_of_states_microvolt_per_K": {"600 K": -896, "900 K": -566}, "undoped_seebeck_coefficient_by_axis_microvolt_per_K": {"best conducting": {"600 K": -633, "900 K": -418}, "second": {"600 K": -43, "900 K": -37}, "third": {"600 K": -428, "900 K": -312}}, "undoped_conductivity_over_relaxation_time_1e18_per_ohm_m_s": {"600 K": 4.1e-05, "900 K": 0.0039}, "undoped_conductivity_over_relaxation_time_by_axis_1e18_per_ohm_m_s": {"best conducting": {"600 K": 5e-05, "900 K": 0.0048}, "second": {"600 K": 4.5e-05, "900 K": 0.0042}, "third": {"600 K": 2.7e-05, "900 K": 0.0027}}, "undoped_carriers_of_each_sign_per_cm3": {"600 K": 260000000000000.0, "900 K": 2.7e+16}, "fermi_level_below_the_valence_band_top_eV": {"300 K": [-0.09, -0.03, 0.06, 0.33], "600 K": [-0.23, -0.11, 0.03, 0.32], "900 K": [-0.39, -0.21, -0.02, 0.29]}, "conductivity_mass_in_electron_masses": {"300 K": [0.51, 0.51, 0.52, 0.74], "600 K": [0.54, 0.54, 0.56, 0.76], "900 K": [0.59, 0.59, 0.61, 0.79]}, "seebeck_mass_in_electron_masses": {"300 K": [1.1, 1.1, 0.99, 0.89], "600 K": [0.97, 0.97, 0.93, 0.99], "900 K": [0.94, 0.94, 0.93, 1.0]}, "highest_power_factor_over_relaxation_time_1e10_W_per_m_K2_s": {"300 K": 8.5, "600 K": 18, "900 K": 30}, "doping_at_that_power_factor_per_cm3": {"300 K": 6e+19, "600 K": 1e+20, "900 K": 3e+20}, "seebeck_coefficient_at_that_power_factor_microvolt_per_K": {"300 K": 159, "600 K": 161, "900 K": 153}, "gap_of_these_bands_eV": 1.22}, "ground_state": {"method": "r²SCAN+rVV10", "program": "dft", "energy_above_hull_meV_per_atom": 70, "magnetic_order": "none"}, "notes_on_the_results": {"notes": ["The bands are r²SCAN's, corrected by a fit to HSE06's own levels at 56 k-points. Near the edges the fit misses a point that is left out of it by about 3 meV, on average.", "The bands have a gap of 1.22 eV, against a gap of 0.94 eV in r²SCAN with spin–orbit coupling.", "Within 0.3 eV of their top, the valence bands have maxima at a point near k = (0.5, 0, −0.08) (2 valleys). Here k is in the reciprocal axes of the conventional cell. Valleys with a barrier of under 15 meV between them count as one.", "The undoped values hang on the gap, and the coefficient above all on the assumption that electrons and holes have the same relaxation time. At 600 and 900 K they hold only for a perfect crystal, since a real one's defects can outnumber so few carriers. At 600 K the coefficient can be tens of μV/K off, since the sums count no state over 18 kT from the Fermi level. At 300 K the gap is too wide for the sums to give them.", "The remaining notes are on the crystal's structure and ground state.", "The crystal lies 70 meV per atom above another structure of this formula, one from our own calculations in space group Pnma."]}, "run_times": {"this_property": ["r²SCAN single point, 2 runs (6 atoms): 7 s (60 k-points) and 18 s (240 k-points) on 4 vCPUs (AMD EPYC).", "r²SCAN single point with band energies, 4 runs (6 atoms, 60 k-points): from 9 s (bands at 11 k-points) to 14 s (bands at 117 k-points) on 4 vCPUs (AMD EPYC), summing to 43 s.", "r²SCAN+SOC single point with band energies, 5 runs (6 atoms, 60 k-points): from 20 s (bands at 69 k-points) to 25 s (bands at 131 k-points) on 16 vCPUs (AMD EPYC), summing to 2.0 min.", "r²SCAN+SOC single point with band energies, 2 runs (6 atoms, 60 k-points): 23 s (bands at 8 k-points) and 24 s (bands at 13 k-points) on 4 vCPUs (AMD EPYC).", "Gaussian-process model of a hybrid's correction to the bands, 3 runs: 2 s each on 4 vCPUs (AMD EPYC), summing to 6 s.", "HSE06+SOC single point with band energies, 2 runs (6 atoms, 36 k-points, light settings): 76 s (bands at 19 k-points) and 2.0 min (bands at 24 k-points) on 16 vCPUs (AMD EPYC).", "BoltzTraP2, band interpolation and Boltzmann transport (6 atoms, 12 bands, 536 irreducible k-points): 8 s on 4 vCPUs (AMD EPYC).", "BoltzTraP2, band interpolation and search for valleys (6 atoms, 12 bands, 536 irreducible k-points): 6 s on 4 vCPUs (AMD EPYC).", "Together these used 92 vCPU-minutes."]}}